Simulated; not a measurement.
{"formula": "KLi3GeO4", "space_group": "P-1", "property": "large polarons", "method": {"name": "r²SCAN, by Fröhlich's model and Feynman's solution of it, from the band masses, the Born charges and the vibrations at Γ", "program": "dft", "known_error": "In our tests on six simple semiconductors and halides, the electrons' coupling lay within 20% of the value that follows from measurements in five (listed by Devreese, arXiv:cond-mat/0004497) and was half of it in CuCl (whose measured phonon we took from memory), and holes, edges of d or f bands and compounds of Pb, Bi or Po weren't tested."}, "notes": ["Masses are in electron masses, at the polar phonons' energy from each band edge, and α is the Fröhlich coupling. The model leaves out short-range forces, which can trap a carrier whatever its α.", "Here k is in the reciprocal vectors of the cell that is given.", "The remaining notes are on the crystal's structure and ground state.", "The gap in r²SCAN is typically 20 to 30% too narrow, by our tests."], "caution": "Some of these results are doubtful; see the notes after them.", "values": {"electron_frohlich_coupling": 2.59, "electron_polaron_binding_meV": 168, "electron_polaron_mass_m_e": 0.89, "hole_frohlich_coupling": 7.13, "hole_polaron_binding_meV": null, "hole_polaron_mass_m_e": null, "mean_longitudinal_polar_phonon_meV": 63}, "structure": {"cell": {"a": 5.83, "b": 7.447, "c": 9.889, "alpha": 83.47, "beta": 76.48, "gamma": 79.65}, "sites": [["K", "2i", 0.0014, 0.3836, 0.3845], ["K", "2i", 0.0414, 0.1412, 0.128], ["Li", "2i", 0.1897, 0.4485, 0.8969], ["Li", "2i", 0.1959, 0.1755, 0.6465], ["Li", "2i", 0.1889, 0.9439, 0.3958], ["Li", "2i", 0.4305, 0.0478, 0.8761], ["Li", "2i", 0.4645, 0.5744, 0.3714], ["Li", "2i", 0.4763, 0.322, 0.1136], ["Ge", "2i", 0.1655, 0.7061, 0.1484], ["Ge", "2i", 0.4427, 0.7907, 0.6342], ["O", "2i", 0.1401, 0.2038, 0.8491], ["O", "2i", 0.1787, 0.7111, 0.3244], ["O", "2i", 0.19, 0.9352, 0.593], ["O", "2i", 0.1929, 0.4859, 0.0905], ["O", "2i", 0.3482, 0.6093, 0.7573], ["O", "2i", 0.363, 0.8376, 0.0343], ["O", "2i", 0.3813, 0.3265, 0.5093], ["O", "2i", 0.3934, 0.1037, 0.278]], "relaxed_in": "r²SCAN", "starting_structure": "a measured one from the Crystallography Open Database"}, "ground_state": {"method": "r²SCAN", "program": "dft", "energy_above_hull_meV_per_atom": 0, "magnetic_order": "none"}, "notes_on_the_results": {"notes": ["ε∞ is 2.76 and ε₀ is 7.79, and 1/ε∞ − 1/ε₀, as a mean over directions, is 0.233. The longitudinal polar modes that screen most lie between 30 and 99 meV. One mean stands for them only roughly.", "Electrons, at Γ: the conductivity mass is 0.53, and α uses ⟨√m⟩² = 0.53. Summed over the polar modes, α is 2.59, and with a mean phonon of 63 meV the length √(ħ/2mω) is 10.7 Å. The polaron is bound by 168 meV, and its mass is 0.89.", "Holes, at a point near k = (0.13, 0.32, 0.5): the conductivity mass is 3.9, and α uses ⟨√m⟩² = 4.0. Summed over the polar modes, α is 7.13, and with a mean phonon of 63 meV the length √(ħ/2mω) is 3.9 Å. The polaron is bound by 522 meV, and its mass is 66. The polaron's binding and mass count as no value, since so strongly coupled a carrier may well trap itself and hop, which a large polaron's model doesn't describe."]}, "run_times": {"this_property": ["r²SCAN DFPT Γ-point phonons, permittivity and Born charges with their ground state (36 atoms, 30 k-points, further k-points of its own for the field's response): 68 s on 16 vCPUs (AMD EPYC).", "r²SCAN single point with band energies, 3 runs (36 atoms, 30 k-points): from 5 s (bands at 1 k-point) to 40 s (bands at 393 k-points) on 16 vCPUs (AMD EPYC), summing to 61 s.", "Together these used 34 vCPU-minutes."]}}